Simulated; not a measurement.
{"title": "A matched pair for the selective deposition of Ru: Ru(dmbd)(CO)₃, with no inhibitor, on nitrided Si and on SiOCH", "precursor": "Ru(dmbd)(CO)₃ [tricarbonyl(2,3-dimethylbutadiene)ruthenium]", "co-reactant": "H₂ [hydrogen]", "series": ["Selective deposition: Ru(dmbd)(CO)₃ [tricarbonyl(2,3-dimethylbutadiene)ruthenium], with no inhibitor, on two surfaces. The first is each member in turn, and the second is methylated amorphous SiO₂ (a model of SiOCH), with 2.8 Si–CH₃ and 1.4 OH per nm²"], "method": "Plane-wave PAW DFT, on periodic slabs. Learned potentials quenched any glass and proposed the poses and paths, and r²SCAN+rVV10 refined the lowest, so it gives the structures, bond lengths and charges. The other functionals' energies are single points on those structures, with hybrids only where the slab has a gap. A lower pose or path may exist, and only a few sorts of first reaction were searched.", "known_errors": "Such calculations failed our test of whether they predict a measured selectivity. A kinetic rule, which we fixed beforehand, turned their energies into a call of growth on one surface, on the other, or with no selectivity. It was right for 22 of 50 published cases (44%), where always saying “no selectivity” is right for 25. Of the 25 selective cases it got 6 and had 3 backwards, and it called 9 of the other 25 selective. Where all the functionals agreed it was right for 19 of 38. On 24 further cases it got 11, as does that same guess. This tests the slabs, the energies and that rule together, and says nothing of any one energy's accuracy. The simpler comparisons of rates that are given here weren't tested themselves, and neither they nor the methods' agreement should be read as a forecast of whether or where a film grows. Each surface is one small, ideal patch, which is taken to stay as it is. A rate is that of the most reactive site that was found, however scarce, so a face with few such sites can seem as reactive as one with many. Steps, grain boundaries, dirt, later reactions, the precursor's decomposition in the gas and the growth of nuclei are left out, so a ratio of first steps' rates isn't a film's selectivity. This method's transition states missed our check against measurements: r²SCAN+rVV10 put 18 of 19, mostly of small molecules on silicon and metals, lower against the gas than experiments do, and was off by 0.38 eV on average (76% of their mean size, or 3.7 decades in a rate at 250 °C), and rev-vdW-DF2 by 0.30 eV (59%). A second check judged r²SCAN+rVV10's mean errors by pass marks that we fixed beforehand. Its measurements are mostly of small molecules, and its desorptions mostly of weakly bound ones, near 200 K. The 55 free-energy barriers to desorption from metals were 22% off, mostly too high, which passes, but is no better than guessing one value for all (rev-vdW-DF2 was 30% off, mostly too low, and misses). Without Au and Ag r²SCAN+rVV10's error is 32%, which would miss. The 31 on bare oxides and graphite were 18% off, which passes (rev-vdW-DF2 was 29% off, and misses). The 20 prefactors of desorption were 1.5 decades off, mostly too high, which only just passes, but is no better than guessing one value for all. The 16 free-energy barriers to a first reaction on metals were 26% off, mostly too low, which misses (rev-vdW-DF2 was 26% off, mostly too low, and misses). The 14 free-energy barriers to a layer's decomposition on metals were 51% off, mostly too high, which misses, and is no better than guessing one value for all (rev-vdW-DF2 was 50% off, and misses). The worst was four times too high, in a perfect layer that left its fragments no free site, and 3 more layers gave no value. The 10 chances that a precursor reacts at a collision were 4.2 decades off, too high in 8, which misses, and is no better than guessing one value for all (rev-vdW-DF2 was 4.0 decades off, too high in 8, and misses). About half of those references are our estimates from the dose that saturates a face, whereas the calculation is for its best site. The 12 chances that H₂ or CH₄ reacts at a collision with a metal were 1.6 decades off, too high in 12, which passes (rev-vdW-DF2 was 1.0 decades off, too high in 10, and passes). The 43 full layers' densities were 27% off, which misses. On metals the outcome was right for 42 of 43 molecules that react on heating, and 18 of 27 that leave whole, which misses. Another 5 of its slowest cases hadn't ended. No rate was checked for a precursor of Mo, Ru or Hf, on a native oxide, or for any precursor on a layer. The SiOCH slab may not be in its lowest form. ", "definitions": "Energies are electronic ones, in eV, with no zero-point term. A binding energy, a top and a reaction energy count from the surface and the molecule apart, and are negative where they lie lower. A reaction's top is its highest saddle, or what stands in for one, and its products may lie higher still. Its barrier is that top above the whole molecule's bound state, as it's given. No barrier was searched between that state and the gas or a path's start, so the desorption barrier is taken as the binding's size. A reaction's values are those of the site where its path was followed, and its product may lie lower at another. A table of the fastest reaction's rates takes each method's own fastest at each temperature. A star marks what is bound to the surface, and ·H a molecule or ligand that has taken up a hydrogen.", "rates": {"about": "Rates are by transition-state theory, from each named method's energies on r²SCAN+rVV10's structures, with a value for each temperature. The spread is the range of the methods' logarithms. rev-vdW-DF2 and optB88-vdW are close kin, so their agreement shows little. Gases are ideal, with their translation, rigid rotation, symmetry number and spin. Calculated vibrations are r²SCAN+rVV10's harmonic ones, of the whole molecule and of the surface's light atoms that it engages. A small imaginary one counts as real, and any under 50 cm⁻¹ is raised to that. Estimated vibrations come from a rule of ours, which turns a gas's rigid motions into soft vibrations and is fitted to calculated ones, so their prefactors are only typical ones. On 919 calculated states, most of them outside that fit, it misses the free energy's thermal part by 12% on average (about 13-fold in a rate at 280 °C), and by far more with bulky ligands, so it's shifted to match a like calculated state where there is one. Where H₂ meets a precursor's fragment, the estimate for a top or an added product is instead the median of the like calculated ones, which misses those by 7% on average. Every site is taken to cover 0.2 nm², to match the calculated one, to ignore its neighbours and to trap each molecule that strikes it while it's empty. Desorption follows from that by detailed balance. “At once” marks a constant over kT/h, about 10¹³ s⁻¹, where this theory fails and no spread is given. A reaction's rate is how fast an unreacted site is converted for good, if that were its only reaction. A product can fall back until its by-product leaves, or until a further step uses it up, which is assumed to take a second. Only the time that a site spends unreacted is counted, so a rate can exceed that step's. The rate includes the wait for a molecule, so it can't exceed the collisions, and methods that all reach that limit may still differ on the barrier. Tunnelling, other conformers and a weakly bound molecule's free gliding are left out, so the spread isn't the whole error. These are single steps on an ideal face, and not rates of growth.", "celsius": [150, 250, 350], "pressures_Pa": {"precursor": 10, "co-reactant": 100}}, "surfaces": {"nitrided Si": {"is": "Si(100)-(2×1), with one NH₂ and one H on each dimer, and every NH₂ on the same side of the row", "slab's_band_edges_from_the_vacuum_eV": {"r²SCAN+rVV10": {"highest_filled": -4.52, "lowest_empty": -3.01}, "HSE06-D3(BJ)": {"highest_filled": -4.82, "lowest_empty": -2.86}}}, "SiOCH": {"is": "methylated amorphous SiO₂ (a model of SiOCH), with 2.8 Si–CH₃ and 1.4 OH per nm²", "note": "This is one patch of 1.5 nm² of one glass, whose sites differ from each other and from other patches'. It has strained small rings, and hollows about 5 Å deep. Its methyls are all on top, where a real low-k film also has them inside, and often pores.", "slab's_band_edges_from_the_vacuum_eV": {"r²SCAN+rVV10": {"highest_filled": -7.73, "lowest_empty": -1.43}, "HSE06-D3(BJ)": {"highest_filled": -8.57, "lowest_empty": -1.24}}}}, "precursor_on_the_clean_surfaces": {"nitrided Si": {"cell": "1.18 nm², 88 atoms before the gas, 2×2 k-points and 540 eV", "doubts": ["Some of these results are doubtful; see the notes after them."], "whole_molecule": {"held_by": "1 hydrogen bond between its O and the face's H", "shortest_distances_Å": {"its O to the face's H": 2.25}, "binding_energy_eV": {"r²SCAN+rVV10": -0.62, "rev-vdW-DF2": -0.56, "optB88-vdW": -0.77, "HSE06-D3(BJ)": -0.68, "ωB97M-V": -0.66, "spread": "0.21 eV (34%)"}, "vibrations": "calculated", "desorption": {"log10_prefactor_per_second_at_250_C": 17.8, "log10_rate_constant_per_second": {"r²SCAN+rVV10": [11.7, 12.9, "at once"], "rev-vdW-DF2": [12.5, "at once", "at once"], "optB88-vdW": [9.9, 11.4, 12.4], "HSE06-D3(BJ)": [11.0, 12.3, "at once"], "ωB97M-V": [11.2, 12.5, "at once"], "spread": [2.6, null, null]}}}, "fastest_reaction_by_r²SCAN+rVV10_at_250_C": {"equation": "Ru(dmbd)(CO)₃ → Ru(dmbd)(CO)₂* + CO", "sort": "loss of its CO to the gas", "lengths_at_its_top_Å": {"Ru–C, parting": 2.72, "Ru–N, forming": 2.77}, "barrier_eV": {"r²SCAN+rVV10": 1.64, "rev-vdW-DF2": 1.61, "optB88-vdW": 1.54, "HSE06-D3(BJ)": 1.67, "ωB97M-V": 1.59, "spread": "0.13 eV (8%)"}, "top_eV": {"r²SCAN+rVV10": 1.02, "rev-vdW-DF2": 1.05, "optB88-vdW": 0.77, "HSE06-D3(BJ)": 0.99, "ωB97M-V": 0.93, "spread": "0.28 eV (27%)"}, "reaction_energy_with_the_by_product_in_the_gas_eV": {"r²SCAN+rVV10": 0.72, "rev-vdW-DF2": 0.73, "optB88-vdW": 0.52, "HSE06-D3(BJ)": 0.6, "ωB97M-V": 0.43, "spread": "0.30 eV (42%)"}, "desorption_barrier_of_the_by_product_eV": {"r²SCAN+rVV10": 0.14, "rev-vdW-DF2": 0.12, "optB88-vdW": 0.19, "HSE06-D3(BJ)": 0.15, "ωB97M-V": 0.13, "spread": "0.07 eV (50%)"}, "vibrations": "calculated", "log10_prefactor_per_second_at_250_C": 13.1}, "log10_rate_of_the_fastest_reaction_per_site_per_second": {"r²SCAN+rVV10": [-13.8, -11.4, -9.7], "rev-vdW-DF2": [-14.1, -11.6, -9.9], "optB88-vdW": [-10.8, -8.9, -7.6], "HSE06-D3(BJ)": [-12.1, -11.0, -9.4], "ωB97M-V": [-12.8, -10.5, -8.9], "spread": [3.3, 2.7, 2.3]}, "other_reactions": [{"equation": "Si–H* + Ru(dmbd)(CO)₃ → Si–Ru(CO)₃(dmbd·H)*", "doubts": ["Some of these results are doubtful; see the notes after them."], "r²SCAN+rVV10": {"top_eV": 1.0, "reaction_energy_eV": -0.17}, "notes_on_the_results": {"doubts": ["At 250 °C its product mostly falls back.", "Its saddle is very loose, or another motion's."]}}, {"equation": "N–H* + Ru(dmbd)(CO)₃ → N–Ru(CO)₃(dmbd·H)*", "doubts": ["Some of these results are doubtful; see the notes after them."], "r²SCAN+rVV10": {"top_eV": 0.53, "reaction_energy_eV": 0.04}, "notes_on_the_results": {"doubts": ["At 250 °C its product mostly falls back.", "Its saddle is DFT's version of a proposed path's top, and wasn't joined to the reactants and the product, so a higher one may lie on the way.", "Its reaction energy is that of a lower form of the product, to which no way was calculated."]}}], "notes_on_the_results": {"doubts": ["D3's coefficients for Ru switch near these structures, by a step of about 0.09 eV for each such atom, so HSE06-D3(BJ)'s values are less sure."]}}, "SiOCH": {"cell": "1.45 nm², 109 atoms before the gas, 1×1 k-points and 540 eV", "whole_molecule": {"held_by": "1 hydrogen bond between its O and the face's H", "shortest_distances_Å": {"its O to the face's H": 2.14}, "bader_charge_of_the_bound_molecule_e": 0.0, "binding_energy_eV": {"r²SCAN+rVV10": -0.69, "rev-vdW-DF2": -0.59, "optB88-vdW": -0.89, "HSE06-D3(BJ)": -0.77, "ωB97M-V": -0.72, "spread": "0.30 eV (43%)"}, "vibrations": "calculated", "desorption": {"log10_rate_constant_per_second": {"r²SCAN+rVV10": [11.8, "at once", "at once"], "rev-vdW-DF2": [12.9, "at once", "at once"], "optB88-vdW": [9.3, 11.1, 12.3], "HSE06-D3(BJ)": [10.8, 12.3, "at once"], "ωB97M-V": [11.3, 12.7, "at once"], "spread": [3.6, null, null]}}}, "fastest_reaction_by_r²SCAN+rVV10_at_250_C": {"equation": "O–H* + Ru(dmbd)(CO)₃ → O–Ru(CO)₃(dmbd·H)*", "doubts": ["Some of these results are doubtful; see the notes after them."], "sort": "addition of the face's O–H to its dmbd ligand and its Ru", "lengths_at_its_top_Å": {"O–H, parting": 1.56, "H–C, forming": 1.22, "Ru–O, forming": 2.97}, "bader_charge_of_the_gas's_atoms_at_its_end_e": 0.7, "barrier_eV": {"r²SCAN+rVV10": 1.22, "rev-vdW-DF2": 1.19, "optB88-vdW": 1.19, "HSE06-D3(BJ)": 1.28, "ωB97M-V": 1.23, "spread": "0.09 eV (7%)"}, "top_eV": {"r²SCAN+rVV10": 0.53, "rev-vdW-DF2": 0.6, "optB88-vdW": 0.3, "HSE06-D3(BJ)": 0.51, "ωB97M-V": 0.5, "spread": "0.30 eV (57%)"}, "reaction_energy_eV": {"r²SCAN+rVV10": -0.7, "rev-vdW-DF2": -0.55, "optB88-vdW": -0.91, "HSE06-D3(BJ)": -0.66, "ωB97M-V": -0.73, "spread": "0.36 eV (51%)"}, "vibrations": "calculated", "log10_prefactor_per_second_at_250_C": 12.1, "notes_on_the_results": {"doubts": ["By r²SCAN+rVV10 at 250 °C its product mostly falls back, so its rate rests on the assumed further step, and would be higher if that is quicker.", "A path with a saddle 0.34 eV lower was passed over, for its poorer product or its other stages."]}}, "log10_rate_of_the_fastest_reaction_per_site_per_second": {"r²SCAN+rVV10": [-9.1, -9.5, -9.6], "rev-vdW-DF2": [-10.1, -10.9, -9.9], "optB88-vdW": [-6.3, -7.4, -7.6], "HSE06-D3(BJ)": [-9.0, -9.9, -9.7], "ωB97M-V": [-8.7, -9.1, -9.5], "spread": [3.8, 3.5, 2.3]}, "other_reactions": [{"equation": "Ru(dmbd)(CO)₃ → Ru(dmbd)(CO)₂* + CO", "r²SCAN+rVV10": {"top_eV": 0.94, "reaction_energy_with_the_by_product_in_the_gas_eV": 1.06}}]}}, "co_reactant_on_what_the_precursor_leaves_at_250_C": {"SiOCH": {"the_fragment": "It's the product of O–H* + Ru(dmbd)(CO)₃ → O–Ru(CO)₃(dmbd·H)*. The fragment is taken as given. By r²SCAN+rVV10 at 250 °C and 10 Pa it forms at 10^-7.8 s⁻¹ for each site, and falls back at 10^1.6 s⁻¹. ·H₂ marks a ligand that has taken up two hydrogens. An atom that is called the face's may be the fragment's.", "cell": "1.45 nm², 132 atoms before the gas, 1×1 k-points and 540 eV", "whole_molecule": {"held_by": "no bond or hydrogen bond, going by distances", "shortest_distances_Å": {"its H to the face's O": 2.68}, "bader_charge_of_the_bound_molecule_e": 0.0, "binding_energy_eV": {"r²SCAN+rVV10": -0.07, "rev-vdW-DF2": -0.08, "optB88-vdW": -0.1, "HSE06-D3(BJ)": -0.08, "ωB97M-V": -0.08, "spread": "0.03 eV"}, "vibrations": "calculated", "desorption": {"log10_prefactor_per_second_at_250_C": 12.6, "log10_rate_constant_per_second": {"r²SCAN+rVV10": [12.8, 12.8, 12.7], "rev-vdW-DF2": [12.7, 12.7, 12.7], "optB88-vdW": [12.4, 12.5, 12.5], "HSE06-D3(BJ)": [12.7, 12.7, 12.6], "ωB97M-V": [12.7, 12.7, 12.7], "spread": [0.4, 0.3, 0.2]}}}, "fastest_reaction_by_r²SCAN+rVV10_at_250_C": {"equation": "Ru(CO)₃(dmbd·H)* + H₂ → RuH(CO)₃* + dmbd·H₂", "doubts": ["Some of these results are doubtful; see the notes after them."], "sort": "transfer of its hydrogen to the fragment's dmbd·H", "lengths_at_its_top_Å": {"H–H, parting": 1.06, "H–C, forming": 1.55, "Ru–H, forming": 1.7}, "barrier_eV": {"r²SCAN+rVV10": 1.05, "rev-vdW-DF2": 1.06, "optB88-vdW": 1.09, "HSE06-D3(BJ)": 0.91, "ωB97M-V": 1.07, "spread": "0.18 eV (17%)"}, "top_eV": {"r²SCAN+rVV10": 0.98, "rev-vdW-DF2": 0.98, "optB88-vdW": 0.98, "HSE06-D3(BJ)": 0.82, "ωB97M-V": 0.99, "spread": "0.17 eV (17%)"}, "reaction_energy_with_the_by_product_in_the_gas_eV": {"r²SCAN+rVV10": 0.89, "rev-vdW-DF2": 0.85, "optB88-vdW": 1.04, "HSE06-D3(BJ)": 0.66, "ωB97M-V": 0.86, "spread": "0.38 eV (43%)"}, "the_same_with_the_product_settled_to_a_lower_form_which_the_rates_do_not_use_eV": {"r²SCAN+rVV10": 0.75, "rev-vdW-DF2": 0.75, "optB88-vdW": 0.87, "HSE06-D3(BJ)": 0.5, "ωB97M-V": 0.71, "spread": "0.37 eV (49%)"}, "desorption_barrier_of_the_by_product_eV": {"r²SCAN+rVV10": 0.79, "rev-vdW-DF2": 0.71, "optB88-vdW": 0.96, "HSE06-D3(BJ)": 0.74, "ωB97M-V": 0.87, "spread": "0.25 eV (32%)"}, "vibrations": "calculated", "log10_prefactor_per_second_at_250_C": 11.5, "notes_on_the_results": {"doubts": ["A stretch of its way has no located saddle, and a higher one may lie there."]}}, "log10_rate_of_the_fastest_reaction_per_site_per_second": {"r²SCAN+rVV10": [-7.3, -4.9, -3.1], "rev-vdW-DF2": [-7.3, -4.8, -2.8], "optB88-vdW": [-6.9, -4.2, -2.4], "HSE06-D3(BJ)": [-5.4, -3.5, -2.1], "ωB97M-V": [-5.7, -3.1, -1.3], "spread": [1.9, 1.8, 1.8]}, "other_reactions": [{"equation": "Ru(CO)₃(dmbd·H)* + H₂ → RuH(CO)₃(dmbd·H)* + H*, with that H on an atom that held the fragment", "r²SCAN+rVV10": {"top_eV": 1.14, "reaction_energy_eV": 0.38}, "notes_on_the_results": {"doubts": ["At 250 °C its product mostly falls back."]}}, {"equation": "Ru(CO)₃(dmbd·H)* + H₂ → Ru(CO)₂(dmbd·H)(H₂)* + CO", "doubts": ["Some of these results are doubtful; see the notes after them."], "r²SCAN+rVV10": {"top_eV": 1.34, "reaction_energy_with_the_by_product_in_the_gas_eV": 1.06}, "notes_on_the_results": {"doubts": ["Its saddle is very loose, or another motion's."]}}]}}, "comparison": {"about": "These are calculated steps on ideal slabs, and no forecast of whether or where a film grows, even where the methods agree. A rule that we built on such steps called 22 of 50 published cases of selective deposition rightly (44%), where always saying “no selectivity” gets 25. What follows comes from the same states as the rates above. The precursor's uptake is how often an empty site gains it for at least a second. Where the bound molecule stays that long, every collision is assumed to count, less any that a calculated saddle before that state turns back. Otherwise it's the collisions times the chance of its likeliest reaction that leaves its central atom there. It has a range where a product can fall back or carry that atom off, or where the whole molecule, if it ignored its neighbours, would fill most sites but leaves within a second, as the further step that uses that state up takes a second or no time. Where r²SCAN+rVV10 has a by-product leave within that second, its calculated exit is the further step, and gives no range.", "log10_of_the_precursor's_uptake_on_nitrided Si_over_that_on_SiOCH": {"r²SCAN+rVV10": ["-4.7 to 0.5", "-3.5 to 2.0", "-2.7 to 2.9"], "rev-vdW-DF2": ["-4.0 to 1.1", "-3.2 to 3.0", "-2.4 to 2.9"], "optB88-vdW": ["-4.5 to -0.2", "-3.4 to 1.6", "-2.5 to 2.3"], "HSE06-D3(BJ)": ["-3.1 to -0.9", "-3.4 to 1.3", "-2.5 to 2.2"], "ωB97M-V": [-4.0, "-3.0 to -1.4", "-2.2 to 0.6"], "spread": [5.1, 4.4, 2.3]}, "at_250_C": "By r²SCAN+rVV10, on nitrided Si the precursor is taken up by reacting (Ru(dmbd)(CO)₃ → Ru(dmbd)(CO)₂* + CO), at under 10^-10 s⁻¹, or at very roughly 10^-7 s⁻¹ if the product of another path (N–H* + Ru(dmbd)(CO)₃ → N–Ru(CO)₃(dmbd·H)*), which can fall back, is used up at once. On SiOCH the precursor is taken up by reacting (O–H* + Ru(dmbd)(CO)₃ → O–Ru(CO)₃(dmbd·H)*), at about 10^-9 s⁻¹, or at about 10^-8 s⁻¹ if that product, which can fall back, is used up at once. On SiOCH that reaction may have an easier way than the one that is given, so the rate may be too low. Its calculated uptake is left undecided between the two by r²SCAN+rVV10, rev-vdW-DF2, optB88-vdW and HSE06-D3(BJ), but at least tenfold faster on SiOCH by ωB97M-V. It's under 10^-4 s⁻¹ on both by all 5 methods."}}